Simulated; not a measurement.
{"formula": "BeIn2S4", "space_group": "I-42m", "property": "effective masses", "method": {"name": "r²SCAN without spin–orbit coupling or phonons, as the bare bands' conductivity masses, averaged over each edge's carriers at 300 K", "program": "The DFT code and BoltzTraP2 26.3.1", "known_error": "In our tests against HSE06 with spin–orbit coupling, r²SCAN's mean masses were 8% off for the electrons of 12 semiconductors and 13% off for the holes of nine, which were mostly too light."}, "notes": ["A carrier's mass is the harmonic mean over directions.", "The distance to the next band is the least at one k-point, among the states within 0.1 eV of the edge.", "Coordinates of k are in the reciprocal axes of the conventional cell.", "The remaining notes are on the crystal's structure and ground state.", "The gap in r²SCAN is typically 20 to 30% too narrow, by our tests."], "caution": "Some of these results are doubtful; see the notes after them.", "structure": {"cell": {"a": 5.63, "c": 10.083}, "sites": [["Be", "2a", 0, 0, 0], ["In", "4d", 0, 0.5, 0.25], ["S", "8i", 0.2306, 0.2306, 0.1046]], "relaxed_in": "r²SCAN", "starting_structure": "a calculated one, made by putting other elements into a structure from the Materials Project or the Crystallography Open Database and relaxing it with the learned potential PET-OMat"}, "values": {"electron_mass_mₑ": 0.24, "electron_masses_by_direction_mₑ": {"in the ab plane": 0.22, "along c": 0.3}, "electron_density_of_states_mass_mₑ": 0.23, "effective_density_of_conduction_states_at_300_K_per_cm3": 2.8e+18, "conduction_bottom_at": "Γ", "distance_to_the_next_conduction_band_eV": 1.65, "hole_mass_mₑ": 2.0, "hole_masses_by_direction_mₑ": {"in the ab plane": 2.0, "along c": 2.1}, "hole_density_of_states_mass_mₑ": 5.5, "effective_density_of_valence_states_at_300_K_per_cm3": 3.2e+20, "valence_top_at": "near k = (0.5, 0, 0)", "distance_to_the_next_valence_band_eV": 0.0}, "ground_state": {"method": "r²SCAN", "program": "dft", "energy_above_hull_meV_per_atom": 19, "magnetic_order": "none"}, "notes_on_the_results": {"notes": ["HSE06 puts the valence top at Γ, so the holes' masses may differ from these."]}, "run_times": {"this_property": ["r²SCAN single point with band energies, 3 runs (7 atoms, 75 k-points): from 7 s (bands at 1 k-point) to 14 s (bands at 53 k-points) on 4 vCPUs (Intel Xeon), summing to 34 s.", "r²SCAN single point with band energies, 4 runs (7 atoms, 75 k-points): from 8 s (bands at 320 k-points) to 19 s (bands at 250 k-points) on 16 vCPUs, summing to 54 s.", "BoltzTraP2, band interpolation and Boltzmann transport (7 atoms, 4 bands, 573 irreducible k-points): 23 s on 4 vCPUs (AMD EPYC).", "Together these used 18 vCPU-minutes."]}}